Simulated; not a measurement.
{"step": "CHCHNH2* → CHCHNH* + H*", "face": "NiAl(100)", "about": "Part of a network of reactions for the thermal atomic layer deposition of NiAl on itself. The slab was cut from the crystal at rev-vdW-DF2's lattice (a = 2.881 Å), and is 8.6 Å thick, with its lowest 57% of atoms held and Al outermost. In rev-vdW-DF2 its surface energy is 26% above that of the lowest face that was tried, (110), at chemical potentials midway between those of the film's equilibria with its two neighbouring solids. In rev-vdW-DF2's tests of this slab with Cl, CO and an adatom, a finer k-mesh than the energies' moved an energy of adsorption by up to 0.02 eV (1.4%), a wider cell (where the site was the same) by 0.007 eV (0.4%), and more held layers by 0.03 eV (1.9%), where the percentages are of those energies' mean size.", "method": "Plane-wave PAW DFT in our DFT code. rev-vdW-DF2 made the structures and vibrations, from starts that learned potentials proposed, and r²SCAN+rVV10, optB88-vdW and RPBE are single points on those structures. optB88-vdW is close kin to rev-vdW-DF2, so their agreement shows little, and RPBE has no dispersion, so it binds large fragments too weakly. A star marks what is adsorbed. Each fragment is alone in its cell on a clean face, where a film that grows is crowded and rough. Energies are electronic, with no zero-point energy unless they say so. The slab is Al48Ni36, with its lowest 48 atoms held, in a cell of 1.00 nm² by 25 Å, with a dipole correction. Its k-mesh is 2×2 shifted for structures and 3×3 shifted for energies, which are extrapolated from a Gaussian smearing of 0.2 eV. Each energy had a search for lower electronic states. rev-vdW-DF2's also tested for a magnet, and the other methods have spin only where it found one. Wavenumbers are with the slab held still, so by the reduced mass the stretch of a bond to one of its atoms is too low, by up to about half where that atom is much the lighter. Reactants and products are each at their lowest found, and apart, from runs that aren't among those timed here. Atoms count as bonded within 1.22 times the sum of their covalent radii plus 0.1 Å, and hollows of different stacking aren't told apart.", "search": "The learned potential PET-MAD began 18 scans and 40 guesses with the bonds half made, and refined the lowest, which it also tried at 24 other places. Another learned potential climbed from 32 copies of the lowest tops. DFT tried 3 of the lowest paths, and a lower one may exist. Moves between sites and conformers are taken to be faster than the step. One calculator jumped between all these structures, which is the likely cause of any warning on its trajectory's energy.", "known_errors": ["Against 15 barriers of small molecules on Ru, Rh, Ir and NiAl, derived from measurements (three are those of functionals that match molecular beams, one of them RPBE), the mean absolute error was 0.41 eV (46% of the mean size) in rev-vdW-DF2, 0.50 (55%) in r²SCAN+rVV10, 0.35 (39%) in optB88-vdW and 0.16 (18%) in RPBE. On average rev-vdW-DF2 put the 7 from the gas 0.56 eV (77%) too low, the 5 splittings on the surface 0.29 eV (31%) too low and the 3 recombinations 0.28 eV (22%) too high. In rev-vdW-DF2, 29 differences between them of over 0.2 eV (0.87 on average) were 58% off, and 86% had the right sign. So rev-vdW-DF2 missed our pass mark (0.2 eV and 25%, with differences under 50% off and 85% right in sign). RPBE met it. Trends between faces are barely tested. No measured case had a halogen, a precursor or a large ligand, or was on Mo or a silicide.", "A random 162 steps were searched again on PET-MAD alone, about three times as hard and from another seed. In rev-vdW-DF2 its top was over 0.1 eV lower (about 14% of a typical barrier) in 24, and that much higher in 11. Only 10 of the lower ones were converged saddles that lead to the products, and those were at most 0.5 eV lower.", "As a test of the program alone, VASP made r²SCAN+rVV10 single points on the same structures for 1099 steps of smaller fragments without spin. Its barriers differed from our DFT code's by a mean 0.004 eV (0.6% of their mean size), and by at most 0.03."], "outcome": "The top is a saddle that was converged on DFT's forces, with a negative curvature along its mode. DFT relaxations from its two sides gave the structures before and after it. Those could stop at 0.05 eV/Å, so either may be a shelf and no true minimum.", "top_above_the_reactants_eV": {"rev-vdW-DF2": 1.2, "r²SCAN+rVV10": 1.3, "optB88-vdW": 1.22, "RPBE": 1.14, "range": "0.16 eV, 13% of their mean size (0.10 eV without RPBE)"}, "reaction_energy_eV": {"rev-vdW-DF2": -0.39, "r²SCAN+rVV10": -0.45, "optB88-vdW": -0.45, "RPBE": -0.38, "range": "0.07 eV, 17% of their mean size (0.06 eV without RPBE)", "signs": "agree"}, "rates": {"about": "By transition-state theory, at kT/h over the highest in free energy of the top and the two sides, with no tunnelling, diffusion or count of equivalent paths. Where two fragments meet, a constant is per site, and is to be multiplied by both coverages. The adsorbate's atoms vibrate harmonically on a rigid slab, with imaginary modes and those under 50 cm⁻¹ raised to that, which understates the entropy of what is loosely bound.", "°C": [200, 300, 400], "forward": {"rev-vdW-DF2_zero_point_change_to_the_top_eV": -0.17, "rev-vdW-DF2_prefactor_over_the_top_at_300_°C_per_s": "2.6e+13", "log10_rate_constant_per_s": {"rev-vdW-DF2": [2.4, 4.4, 5.8], "r²SCAN+rVV10": [1.3, 3.5, 5.1], "optB88-vdW": [2.2, 4.2, 5.7], "RPBE": [3.0, 4.9, 6.2], "range": [1.7, 1.4, 1.1], "range_without_RPBE": [1.1, 0.9, 0.7]}}, "backward": {"rev-vdW-DF2_zero_point_change_to_the_top_eV": -0.02, "rev-vdW-DF2_prefactor_over_the_top_at_300_°C_per_s": "5.8e+12", "log10_rate_constant_per_s": {"rev-vdW-DF2": [-3.9, -0.9, 1.1], "r²SCAN+rVV10": [-5.6, -2.4, -0.1], "optB88-vdW": [-4.8, -1.7, 0.5], "RPBE": [-3.2, -0.4, 1.6], "range": [2.4, 2.0, 1.7], "range_without_RPBE": [1.7, 1.5, 1.2]}}}, "in_rev-vdW-DF2": {"apart": {"CHCHNH2*": "C to 2 Al; C to 1 Al; N to 1 Al", "CHCHNH*": "C to 2 Al; N to 2 Al", "H*": "H to 1 Al"}, "along_the_path": {"before": {"eV_against_the_top_on_the_structures_mesh": -0.2, "parting_N5–H7_Å": 1.04, "bonded": "C to 2 Al; C to 1 Al; N to 1 Al"}, "top": {"eV_against_the_top_on_the_structures_mesh": 0.0, "parting_N5–H7_Å": 1.24, "bonded": "C to 2 Al; N to 1 Al; H to 1 Al"}, "after": {"eV_against_the_top_on_the_structures_mesh": -1.39, "parting_N5–H7_Å": 2.78, "bonded": "C to 2 Al; N to 1 Al; H to 1 Al"}}, "at_the_top": {"bonds_to_the_slab_Å": {"C1–Al(s)": [2.1, 2.14], "N5–Al(s)": [2.04], "H7–Al(s)": [1.97]}, "own_bonds_Å": {"C1–H2": 1.1, "C1–C3": 1.39, "C3–H4": 1.09, "C3–N5": 1.39, "N5–H6": 1.03, "N5–H7": 1.24}, "bader_charge_e": -1.54, "bader_charges_e": {"C1": -1.01, "H2": 0.01, "C3": 0.34, "H4": 0.04, "N5": -1.27, "H6": 0.38, "H7": -0.02}, "work_function_eV": {"clean": 4.22, "with_it": 3.65}, "largest_move_of_a_slab_atom_Å": 0.31, "wavenumbers_cm-1": "965i 155 190 204 299 409 414 603 727 760 888 1010 1119 1128 1196 1256 1310 1452 2980 3037 3371", "structure_Å": "C1 0.00 0.00 1.70; H2 -0.47 -0.79 2.30; C3 0.19 1.17 2.44; H4 -0.05 1.22 3.50; N5 0.85 2.27 1.91; H6 0.95 3.03 2.59; H7 2.00 1.91 1.60; Al(s) -1.07 0.50 -0.03; Al(s) 1.23 -0.82 0.15; Al(s) 0.55 2.90 -0.01; Al(s) 3.02 1.32 0.02"}}, "run_times": ["a search for a fragment's poses with the learned potential PET-MAD (91 atoms): 627 s on 16 vCPUs (Intel Xeon).", "a search for a step's saddles with the learned potential PET-MAD (91 atoms): 733 s on 16 vCPUs (Intel Xeon).", "rev-vdW-DF2 search for a saddle and its ends in our DFT code, with the learned potential PET-MAD choosing the steps (91 atoms): 479 s on 16 vCPUs (AMD EPYC).", "rev-vdW-DF2 relaxation of a slab in our DFT code (84 atoms): 53 s on 16 vCPUs (Intel Xeon).", "rev-vdW-DF2 single point on a slab in our DFT code, with a search for lower electronic states, 3 runs (84 to 91 atoms): 25 to 516 s each on 16 vCPUs (AMD EPYC, Intel Xeon).", "r²SCAN+rVV10 single point on a slab in our DFT code, with a search for lower electronic states, 2 runs (84 to 91 atoms): 176 to 214 s each on 16 vCPUs (AMD EPYC, Intel Xeon).", "optB88-vdW single point on a slab in our DFT code, with a search for lower electronic states, 2 runs (84 to 91 atoms): 37 to 88 s each on 16 vCPUs (AMD EPYC, Intel Xeon).", "RPBE single point on a slab in our DFT code, with a search for lower electronic states, 2 runs (84 to 91 atoms): 28 to 58 s each on 16 vCPUs (AMD EPYC, Intel Xeon).", "searches for saddles and their ends with a learned potential, and not DFT (91 atoms): 21 s on one shared H100.", "rev-vdW-DF2 force constants of an adsorbate by finite differences in our DFT code, 2 runs (91 atoms): 495 to 678 s each on 16 vCPUs (Intel Xeon)."]}